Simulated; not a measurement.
{"formula": "La2CoC4", "space_group": "Ibam", "property": "magnetic moments under pressure", "method": {"name": "r²SCAN, from cells of slightly less and more volume with the shape and atoms relaxed, at 0 K", "program": "dft", "known_error": "In our tests of r²SCAN on three strongly magnetic metals, the net moment's fall with pressure was within 12% of the measured one in two of them, but three times too small in YFe₂, and in 29 crystals whose d ln m/d ln V was 1 or more, another meta-GGA found no magnetic order in half, and typically differed by a factor of two in the rest."}, "notes": ["The remaining notes are on the crystal's structure and ground state.", "r²SCAN puts the magnetic metals Cr, Fe and Co too low in energy beside many of their compounds, so one that has been made can seem unstable, most of all where that element is among its competing phases.", "r²SCAN can give a metal moments that are too large, or that the real one lacks, and can choose the wrong order."], "structure": {"cell": {"a": 7.513, "b": 10.634, "c": 5.299}, "sites": [["La", "8j", 0.1724, 0.356, 0], ["Co", "4a", 0, 0, 0.25], ["C", "8j", 0.1612, 0.0775, 0], ["C", "8j", 0.1698, 0.6191, 0]], "relaxed_in": "r²SCAN", "starting_structure": "a calculated one from the Alexandria database"}, "values": {"log_moment_slope_with_log_volume": 3.04, "hydrostatic_bulk_modulus_GPa": 114}, "ground_state": {"method": "r²SCAN", "program": "dft", "energy_above_hull_meV_per_atom": 73, "magnetic_order": "ferromagnetic"}, "notes_on_the_results": {"notes": ["With 2% less and more volume (steps of 0.02 in ln V), and the shape and atoms relaxed, in the same magnetic order, the pressure changes by +2.38 and −2.17 GPa, which is a bulk modulus of 114 GPa. Each 1% of volume changes a by 0.27%, b by 0.44% and c by 0.29%.", "The integral of the spin density's size, which is 0.17 μB per atom, changes by −5.73% when squeezed and by +6.42% when stretched, so d ln m/d ln V is 3.04. The net moment changes by −0.030 and +0.035 μB per formula unit."]}, "run_times": {"this_property": ["r²SCAN relaxation in a fixed cell, 8 runs (14 atoms, 576 k-points, spin-polarised): from 34 s (2 steps) to 3.4 min (5 steps) on 16 vCPUs (Intel Xeon), summing to 10 min."]}}